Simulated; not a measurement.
{"formula": "PaVSiO6", "space_group": "P312", "property": "refractive index and optical absorption", "method": {"name": "r²SCAN by independent particles, moved to HSE06's gap, without excitons, local fields, phonons or spin–orbit coupling", "program": "dft", "known_error": "We have no test on magnets, and in our tests on 54 other crystals with direct gaps over 1.2 eV, it missed the refractive index measured below the gap by 3% on average."}, "notes": ["The onsets share the error of HSE06's gap. In our tests on seven magnetic oxides of Ti or V, HSE06's gap was 0.9 to 2.2 eV wider than the measured one.", "The remaining notes are on the crystal's structure and ground state.", "Few compounds of Pa have been made, so a missing competing phase is likelier than usual.", "r²SCAN can choose the wrong magnetic order, or give one to a crystal that really has none."], "caution": "Some of these results are doubtful; see the notes after them.", "values": {"refractive_index_at_long_wavelengths": 2.13, "electronic_permittivity": 4.52, "refractive_index_at_589_nm": 2.21, "refractive_index_at_589_nm_by_polarisation": {"across c": 2.2, "along c": 2.22}, "birefringence_at_long_wavelengths": 0.009, "birefringence_at_589_nm": 0.023, "abbe_number": 14, "onset_of_direct_absorption_at_1_per_μm_eV": 2.91, "onset_above_band_gap_eV": 0.15, "onset_of_direct_absorption_at_10_per_μm_eV": 3.51, "direct_absorption_at_589_nm_per_μm": 0, "efficiency_of_an_ideal_solar_cell_0.5_μm_thick_by_direct_absorption_percent": 5.6}, "structure": {"cell": {"a": 4.931, "c": 4.697}, "sites": [["Pa", "1a", 0, 0, 0], ["V", "1d", "1/3", "2/3", 0.5], ["Si", "1f", "2/3", "1/3", 0.5], ["O", "6l", 0.371, 0.0293, 0.7164]], "relaxed_in": "r²SCAN", "starting_structure": "a calculated one from the Alexandria database"}, "ground_state": {"method": "r²SCAN", "program": "dft", "energy_above_hull_meV_per_atom": 95, "magnetic_order": "antiferromagnetic"}, "notes_on_the_results": {"notes": ["Every transition is moved up by 2.05 eV, which makes the least direct gap 2.81 eV, as in HSE06. The band gap in HSE06 is 2.76 eV, and without phonons nothing is absorbed between the two.", "The transition across r²SCAN's least direct gap is forbidden or nearly so: its Kane energy 2|p|²/m is under 0.01 eV. No transition at that point up to 3.0 eV higher has a mean Kane energy of 1 eV.", "Some polarisation reaches 1 per μm at 2.88 eV, and at 2.97 eV all of them do, a spread of 0.09 eV. By axis, it is first reached at 2.89 eV across c and 2.96 eV along c.", "Up to 10 eV, the mean ε₂, smoothed by 0.1 eV, has peaks of 3.1 at 3.7 eV, 3.2 at 4.4 eV and 5.1 at 9.1 eV.", "Sunlight (AM1.5G) offers 3.4 mA/cm² above the band gap of 2.76 eV, of which a film 500 nm thick on a mirror, with no reflection at its front, absorbs 2.5. With only the radiative loss of a perfect absorber with that gap, a film's efficiency would be 5.6%. That is as uncertain as the absorption near the edge.", "The shift exceeds the gap that it corrects, so the strength of the absorption near the edge is uncertain. Where that absorption is strong, the index is uncertain too, even at long wavelengths. In a magnet one shift for all transitions is crude, and those within an ion's own shell, which colour many such crystals, are missing. If p, d or f levels of Pa form a band edge, spin–orbit coupling mixes them, which can brighten a weak or forbidden transition, though not one that parity forbids, and can shrink the spread between polarisations. r²SCAN misplaces the f levels of Pa, so the transitions from or to them are unreliable.", "The order of its spins splits polarisations that the given structure makes alike, so the spread of the onsets is unsure, and the birefringence may owe something to that order.", "The remaining notes are on the crystal's structure and ground state.", "Without a U, the gap in r²SCAN of a compound with moments on an open d shell can be several times too narrow."]}, "run_times": {"this_property": ["HSE06 single point with band energies, with its SCF unconverged, 2 runs (36 atoms, 18 k-points, bands at 7 k-points, spin-polarised): 1.7 to 2.9 min each on 16 vCPUs (AMD EPYC).", "PBEsol+U single point, 2 runs (36 atoms, 9 k-points, spin-polarised): 34 to 71 s each on 4 vCPUs (Intel Xeon).", "PBEsol+U search for the lowest filling of the orbitals (36 atoms, 9 k-points, spin-polarised, light settings): 7.9 min on 4 vCPUs (Intel Xeon).", "HSE06 single point with band energies (36 atoms, 18 k-points, bands at 7 k-points, spin-polarised): 8.3 min on 16 vCPUs (AMD EPYC).", "r²SCAN single point with independent-particle optics, 2 runs (36 atoms, 128 k-points, spin-polarised): 3.7 min (1 k-point for the optics, 112 empty bands) and 2.1 h (161 empty bands, k·p interpolation between the k-points) on 16 vCPUs (Intel Xeon).", "Together these used 39 vCPU-hours."]}}